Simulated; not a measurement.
{"material": "amorphous Nb₀.₉Sr₀.₁O₂.₃₅ on GaN", "family": "amorphous insulators on GaN and silicon carbide", "design": {"channel": "GaN", "host": "Nb", "guest": "Sr", "share": 0.1, "nitrogen": 0}, "what": "one cell of amorphous Nb₀.₉Sr₀.₁O₂.₃₅", "formula": "Nb26Sr3O68", "method": "Quenched from the melt with the learned potential PET-MAD, which also gave the vibrations, and relaxed with its cell in r²SCAN (our DFT code). The gap with vibrations is from one snapshot, so its difference from the gap at rest is noisy. A gap is at Γ. It passes over one filled level for every 20 anions, and up to as many empty ones that are spread over fewer than ten atoms. Our DFT code is version 0.2.0, and VASP is version 6.6.1, in our patched build r10. PET-MAD gives forces in two ways, as the gradient of its energy and by a quicker direct prediction, which needn't agree with it. This cell was quenched with the gradient, and the glasses in the method's own check against measurements with the direct forces. The optical permittivity is from r²SCAN in VASP.", "check_against_measurements": {"summary": "Barriers for holes were compared with 18 photoemission values from three groups, mostly of simple oxides on GaN. A change of insulator within one group's values was 0.63 eV off, against 1.03 eV for predicting no change, but among the metal oxides alone it was hardly better than predicting no change. Barriers for electrons failed the same check (1.6 eV off, no better than no change), and oxynitrides, the interface's own dipole and the other properties are unchecked.", "properties": {"barrier for holes": {"bar": "missed, with an error in a change of 0.63 eV, where 0.5 was allowed and predicting no change gives 1.03", "least_change_taken_as_resolved": "0.65 eV"}}, "failed": {"barrier for electrons": "an error in a change of 1.63 eV, against a bar of 0.50 and 1.60 for predicting no change"}}, "known_limit": "Against 12 measured cases on GaN and SiC, ten of this method's conduction edges were within about 0.8 eV, as often high as low. MgO's was about 3 eV too low, and that of an oxide of Al and Ti 1.5 eV too high. So a change in the barrier for electrons between insulators was no better than predicting none.", "caveats": ["By our own rule, a cell is partly crystallised if its cations' strongest Bragg peak is over half a perfect crystal's. Glassy ones have 0.15 to 0.4 of it, and some lie between.", "The hybrid's gaps of these glasses can miss those of real films by about 2 eV either way. Silica's is 9.9 eV against a measured 8.9 (Afanas'ev and Stesmans, 2000), and MgO's barriers on GaN are 2.3 eV for holes and 0.1 for electrons, against a measured 1.2 and 2.8 (Supardan and colleagues, 2019)."], "quench_ps": 14.7, "partly_crystallised": false, "density_g_cm3": 4.076, "optical_permittivity_zz": 4.057, "gap_ev": {"r2scan": 3.532, "hse06": 4.555, "dielectric_dependent_pbe0": 5.288, "dielectric_dependent_pbe0_with_vibrations": 4.794}, "cations": {"Nb": {"anions_around": 5.462, "median_bond_angstrom": 1.948}, "Sr": {"anions_around": 6.667, "median_bond_angstrom": 2.568}}, "largest_force_left_ev_angstrom": 0.043, "structure_from_learned_potential": {"lattice_angstrom": [[11.589, 0.0, 0.0], [0.0, 11.589, 0.0], [0.0, 0.0, 11.589]], "sites_fractional": [["O", 0.2969, 0.8379, 0.3356], ["Nb", 0.5455, 0.4647, 0.1432], ["Nb", 0.9097, 0.9387, 0.2025], ["Nb", 0.4368, 0.7497, 0.2496], ["O", 0.9286, 0.8758, 0.0144], ["O", 0.176, 0.2683, 0.1856], ["O", 0.5063, 0.6335, 0.1416], ["Nb", 0.4256, 0.9469, 0.8346], ["O", 0.3046, 0.7621, 0.1335], ["Sr", 0.0973, 0.6424, 0.3421], ["O", 0.7765, 0.8172, 0.8391], ["O", 0.2599, 0.1273, 0.4862], ["Nb", 0.7319, 0.1903, 0.1665], ["O", 0.8376, 0.2573, 0.2732], ["O", 0.0421, 0.2065, 0.3995], ["O", 0.1277, 0.4877, 0.0258], ["O", 0.655, 0.3451, 0.1811], ["Sr", 0.8721, 0.1025, 0.5051], ["O", 0.8893, 0.4389, 0.1052], ["O", 0.2238, 0.0358, 0.2898], ["O", 0.7097, 0.078, 0.7157], ["Nb", 0.1844, 0.5264, 0.6475], ["O", 0.7332, 0.4103, 0.4202], ["Nb", 0.0395, 0.8208, 0.5889], ["O", 0.4252, 0.9909, 0.0031], ["Nb", 0.7037, 0.7138, 0.1829], ["Nb", 0.7546, 0.1275, 0.8621], ["O", 0.2261, 0.5779, 0.7853], ["O", 0.0765, 0.8317, 0.2146], ["O", 0.5233, 0.9534, 0.7065], ["O", 0.6032, 0.4439, 0.9769], ["O", 0.9417, 0.9848, 0.3415], ["O", 0.8396, 0.7811, 0.2249], ["O", 0.7098, 0.553, 0.2255], ["Sr", 0.2271, 0.7259, 0.9309], ["Nb", 0.9648, 0.4781, 0.9758], ["O", 0.6371, 0.6142, 0.813], ["O", 0.9943, 0.6486, 0.9493], ["O", 0.4661, 0.912, 0.212], ["Nb", 0.4429, 0.5113, 0.4445], ["O", 0.6426, 0.8406, 0.0749], ["O", 0.9424, 0.4964, 0.3276], ["O", 0.0682, 0.8729, 0.8545], ["Nb", 0.2943, 0.9609, 0.4519], ["Nb", 0.5543, 0.9862, 0.0923], ["Nb", 0.2349, 0.4049, 0.1178], ["Nb", 0.034, 0.004, 0.9633], ["O", 0.9646, 0.9518, 0.6127], ["O", 0.7566, 0.2912, 0.8256], ["Nb", 0.5868, 0.0626, 0.5959], ["O", 0.2722, 0.3178, 0.4005], ["O", 0.9001, 0.0638, 0.8798], ["O", 0.1525, 0.65, 0.5589], ["O", 0.6727, 0.0095, 0.4837], ["O", 0.3012, 0.8697, 0.7992], ["Nb", 0.6517, 0.3822, 0.561], ["Nb", 0.3426, 0.2719, 0.5488], ["O", 0.123, 0.1174, 0.8731], ["O", 0.9304, 0.2302, 0.6662], ["O", 0.3179, 0.4686, 0.5585], ["O", 0.5727, 0.4009, 0.7199], ["O", 0.7811, 0.4349, 0.6539], ["O", 0.039, 0.4496, 0.6601], ["Nb", 0.8163, 0.427, 0.279], ["O", 0.731, 0.6558, 0.0244], ["Nb", 0.6534, 0.7423, 0.9094], ["O", 0.4021, 0.4121, 0.0962], ["O", 0.8408, 0.4965, 0.8608], ["O", 0.2281, 0.5041, 0.2344], ["O", 0.448, 0.166, 0.6023], ["O", 0.7877, 0.2079, 0.0262], ["O", 0.0011, 0.3499, 0.8797], ["O", 0.5731, 0.13, 0.1647], ["O", 0.2642, 0.3076, 0.9537], ["O", 0.4927, 0.4588, 0.2998], ["O", 0.1976, 0.8901, 0.5554], ["Nb", 0.6726, 0.4503, 0.8338], ["Nb", 0.2145, 0.8959, 0.1844], ["Nb", 0.916, 0.365, 0.732], ["O", 0.4395, 0.968, 0.4974], ["O", 0.1886, 0.9451, 0.0343], ["O", 0.983, 0.7705, 0.4569], ["O", 0.0059, 0.0524, 0.1166], ["O", 0.6427, 0.0452, 0.9454], ["O", 0.9723, 0.7266, 0.717], ["O", 0.2495, 0.2937, 0.687], ["Nb", 0.1778, 0.198, 0.3378], ["Nb", 0.938, 0.7751, 0.8682], ["O", 0.5699, 0.5477, 0.5225], ["Nb", 0.2467, 0.2114, 0.8357], ["O", 0.769, 0.0229, 0.1828], ["O", 0.3692, 0.1118, 0.8244], ["O", 0.5963, 0.7586, 0.298], ["O", 0.4847, 0.3464, 0.4965], ["O", 0.391, 0.6526, 0.3756], ["O", 0.6671, 0.2264, 0.5623], ["O", 0.5052, 0.8049, 0.8939]]}, "structure_after_r2scan": {"lattice_angstrom": [[11.323, -0.049, 0.246], [-0.049, 11.653, -0.204], [0.246, -0.204, 11.638]], "sites_fractional": [["O", 0.2806, 0.8246, 0.3354], ["Nb", 0.5499, 0.4592, 0.1501], ["Nb", 0.9121, 0.9399, 0.1973], ["Nb", 0.4312, 0.7485, 0.2545], ["O", 0.926, 0.8724, 0.011], ["O", 0.1749, 0.2679, 0.1918], ["O", 0.5094, 0.6279, 0.149], ["Nb", 0.4373, 0.9641, 0.8376], ["O", 0.3098, 0.7566, 0.1282], ["Sr", 0.095, 0.6592, 0.3349], ["O", 0.7706, 0.8133, 0.8393], ["O", 0.2577, 0.124, 0.4836], ["Nb", 0.7359, 0.1863, 0.167], ["O", 0.8455, 0.2595, 0.2653], ["O", 0.0411, 0.2079, 0.4069], ["O", 0.123, 0.4833, 0.0414], ["O", 0.6594, 0.3422, 0.1838], ["Sr", 0.8764, 0.0974, 0.512], ["O", 0.8817, 0.4358, 0.1012], ["O", 0.2274, 0.0321, 0.2874], ["O", 0.7136, 0.0814, 0.7081], ["Nb", 0.175, 0.5416, 0.6393], ["O", 0.7356, 0.4131, 0.4214], ["Nb", 0.0265, 0.8205, 0.5935], ["O", 0.4173, 0.9979, 0.0113], ["Nb", 0.7021, 0.7112, 0.1799], ["Nb", 0.7549, 0.1222, 0.8573], ["O", 0.2158, 0.5933, 0.7774], ["O", 0.0793, 0.8398, 0.2077], ["O", 0.5329, 0.9524, 0.7023], ["O", 0.6057, 0.4414, 0.984], ["O", 0.9423, 0.9907, 0.3351], ["O", 0.8389, 0.7827, 0.2187], ["O", 0.7119, 0.556, 0.2274], ["Sr", 0.2524, 0.742, 0.9157], ["Nb", 0.9684, 0.4779, 0.9767], ["O", 0.6276, 0.6077, 0.8247], ["O", 0.9978, 0.6438, 0.9507], ["O", 0.4428, 0.917, 0.2139], ["Nb", 0.4459, 0.5163, 0.4538], ["O", 0.6281, 0.8373, 0.0748], ["O", 0.9483, 0.4998, 0.3192], ["O", 0.0678, 0.8649, 0.8465], ["Nb", 0.2883, 0.9565, 0.4486], ["Nb", 0.5462, 0.986, 0.0983], ["Nb", 0.2341, 0.4043, 0.1281], ["Nb", 0.0378, 0.0001, 0.9522], ["O", 0.9498, 0.9496, 0.6283], ["O", 0.7549, 0.2859, 0.8304], ["Nb", 0.5885, 0.0599, 0.5901], ["O", 0.2787, 0.3116, 0.4006], ["O", 0.903, 0.0567, 0.8734], ["O", 0.1465, 0.6607, 0.55], ["O", 0.6764, 0.0035, 0.4759], ["O", 0.3048, 0.9023, 0.7961], ["Nb", 0.6534, 0.3796, 0.5628], ["Nb", 0.3425, 0.2665, 0.5466], ["O", 0.1374, 0.1159, 0.879], ["O", 0.9364, 0.2231, 0.6714], ["O", 0.3104, 0.4725, 0.5583], ["O", 0.5691, 0.3947, 0.725], ["O", 0.7823, 0.4281, 0.6589], ["O", 0.0382, 0.4469, 0.6494], ["Nb", 0.8202, 0.4272, 0.2763], ["O", 0.7366, 0.6637, 0.02], ["Nb", 0.6434, 0.7437, 0.9117], ["O", 0.4059, 0.3986, 0.1106], ["O", 0.8418, 0.4921, 0.861], ["O", 0.2308, 0.5072, 0.2438], ["O", 0.4486, 0.1603, 0.5919], ["O", 0.7884, 0.1988, 0.0234], ["O", 0.0118, 0.353, 0.8731], ["O", 0.5699, 0.1293, 0.1707], ["O", 0.268, 0.3214, 0.9546], ["O", 0.4964, 0.4585, 0.3093], ["O", 0.1854, 0.896, 0.5561], ["Nb", 0.672, 0.4452, 0.8359], ["Nb", 0.2257, 0.8971, 0.1737], ["Nb", 0.9206, 0.3611, 0.733], ["O", 0.4346, 0.9581, 0.494], ["O", 0.1883, 0.9343, 0.0261], ["O", 0.9682, 0.7764, 0.461], ["O", 0.0055, 0.0523, 0.1065], ["O", 0.6342, 0.0393, 0.9367], ["O", 0.965, 0.7185, 0.7188], ["O", 0.256, 0.2885, 0.6912], ["Nb", 0.1791, 0.1938, 0.3385], ["Nb", 0.9336, 0.7649, 0.8735], ["O", 0.5723, 0.5473, 0.5357], ["Nb", 0.2585, 0.2184, 0.8399], ["O", 0.7653, 0.0194, 0.1793], ["O", 0.3941, 0.1311, 0.832], ["O", 0.5911, 0.776, 0.2926], ["O", 0.4859, 0.3484, 0.5008], ["O", 0.4018, 0.656, 0.3847], ["O", 0.671, 0.2241, 0.5552], ["O", 0.4932, 0.8095, 0.892]]}, "run_times": ["r²SCAN and HSE06 on the channel's crystal in our DFT code (4 atoms): 11 s on 16 vCPUs (Intel Xeon).", "melt and quench of the insulator on the channel with PET-MAD, 10 runs (281 atoms): 1,310 to 5,133 s each on 16 vCPUs (AMD EPYC).", "r²SCAN relaxation of the stack in our DFT code, 10 runs (371 atoms): 496 to 934 s each on 16 vCPUs (AMD EPYC, Intel Xeon).", "melt, quench and vibrations of the glass with PET-MAD, on its energy's gradient, 6 runs (97 atoms): 1,658 to 2,644 s each on 4 vCPUs (AMD EPYC, Intel Xeon).", "r²SCAN relaxation of the glass in our DFT code, 6 runs (97 atoms): 159 to 542 s each on 16 vCPUs (AMD EPYC, Intel Xeon).", "levels of the glass in our DFT code, once with HSE06 and twice with dielectric-dependent PBE0, 6 runs (97 atoms): 219 to 606 s each on 16 vCPUs (AMD EPYC, Intel Xeon)."]}